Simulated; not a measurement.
{"step": "HF* → F* + H*", "face": "Ru(0001)", "about": "Part of a network of reactions for the thermal atomic layer deposition of Ru on itself. The slab was cut from the crystal at rev-vdW-DF2's lattice (a = 2.711, c = 4.276 Å), and is 6.4 Å thick, with its lowest 50% of atoms held. In rev-vdW-DF2's tests of this slab with Cl, CO and an adatom, a finer k-mesh than the energies' moved an energy of adsorption by up to 0.01 eV (0.5%), a wider cell (where the site was the same) by 0.01 eV (0.6%), and more held layers by 0.07 eV (3.3%), where the percentages are of those energies' mean size.", "method": "Plane-wave PAW DFT in our DFT code. rev-vdW-DF2 made the structures and vibrations, from starts that learned potentials proposed, and r²SCAN+rVV10, optB88-vdW and RPBE are single points on those structures. optB88-vdW is close kin to rev-vdW-DF2, so their agreement shows little, and RPBE has no dispersion, so it binds large fragments too weakly. A star marks what is adsorbed. Each fragment is alone in its cell on a clean face, where a film that grows is crowded and rough. Energies are electronic, with no zero-point energy unless they say so. The slab is Ru64, with its lowest 32 atoms held, in a cell of 1.02 nm² by 22.5 Å, with a dipole correction. Its k-mesh is 2×2 shifted for structures and 3×3 shifted for energies, which are extrapolated from a Gaussian smearing of 0.2 eV. Each energy had a search for lower electronic states. rev-vdW-DF2's also tested for a magnet, and the other methods have spin only where it found one. Wavenumbers are with the slab held still, so by the reduced mass the stretch of a bond to one of its atoms is too low, by up to about half where that atom is much the lighter. Reactants and products are each at their lowest found, and apart, from runs that aren't among those timed here. Free molecules and solids were relaxed in rev-vdW-DF2 too, in cells and meshes of their own, and each method has one cutoff for them and the slab. Atoms count as bonded within 1.22 times the sum of their covalent radii plus 0.1 Å, and hollows of different stacking aren't told apart.", "search": "The learned potential PET-MAD began 18 scans and 40 guesses with the bonds half made, and refined the lowest, which it also tried at 24 other places. Another learned potential climbed from 32 copies of the lowest tops. DFT tried 2 of the lowest paths, and a lower one may exist. Moves between sites and conformers are taken to be faster than the step. One calculator jumped between all these structures, which is the likely cause of any warning on its trajectory's energy.", "known_errors": ["Against 15 barriers of small molecules on Ru, Rh, Ir and NiAl, derived from measurements (three are those of functionals that match molecular beams, one of them RPBE), the mean absolute error was 0.41 eV (46% of the mean size) in rev-vdW-DF2, 0.50 (55%) in r²SCAN+rVV10, 0.35 (39%) in optB88-vdW and 0.16 (18%) in RPBE. On average rev-vdW-DF2 put the 7 from the gas 0.56 eV (77%) too low, the 5 splittings on the surface 0.29 eV (31%) too low and the 3 recombinations 0.28 eV (22%) too high. In rev-vdW-DF2, 29 differences between them of over 0.2 eV (0.87 on average) were 58% off, and 86% had the right sign. So rev-vdW-DF2 missed our pass mark (0.2 eV and 25%, with differences under 50% off and 85% right in sign). RPBE met it. Trends between faces are barely tested. No measured case had a halogen, a precursor or a large ligand, or was on Mo or a silicide.", "A random 162 steps were searched again on PET-MAD alone, about three times as hard and from another seed. In rev-vdW-DF2 its top was over 0.1 eV lower (about 14% of a typical barrier) in 24, and that much higher in 11. Only 10 of the lower ones were converged saddles that lead to the products, and those were at most 0.5 eV lower.", "As a test of the program alone, VASP made r²SCAN+rVV10 single points on the same structures for 1099 steps of smaller fragments without spin. Its barriers differed from our DFT code's by a mean 0.004 eV (0.6% of their mean size), and by at most 0.03."], "outcome": "The top is a saddle that was converged on DFT's forces, with a negative curvature along its mode. DFT relaxations from its two sides gave the structures before and after it. Those could stop at 0.05 eV/Å, so either may be a shelf and no true minimum.", "top_above_the_reactants_eV": {"rev-vdW-DF2": 0.35, "r²SCAN+rVV10": 0.36, "optB88-vdW": 0.38, "RPBE": 0.48, "range": "0.13 eV, 33% of their mean size (0.03 eV without RPBE)"}, "top_above_the_free_molecule_eV": {"rev-vdW-DF2": 0.13, "r²SCAN+rVV10": 0.03, "optB88-vdW": 0.15, "RPBE": 0.52, "range": "0.49 eV, 236% of their mean size (0.12 eV without RPBE)", "signs": "too near zero to tell"}, "reaction_energy_eV": {"rev-vdW-DF2": -0.79, "r²SCAN+rVV10": -0.95, "optB88-vdW": -0.78, "RPBE": -0.57, "range": "0.38 eV, 49% of their mean size (0.17 eV without RPBE)", "signs": "agree"}, "rates": {"about": "By transition-state theory, at kT/h over the highest in free energy of the top and the two sides, with no tunnelling, diffusion or count of equivalent paths. Where two fragments meet, a constant is per site, and is to be multiplied by both coverages. The adsorbate's atoms vibrate harmonically on a rigid slab, with imaginary modes and those under 50 cm⁻¹ raised to that, which understates the entropy of what is loosely bound.", "°C": [200, 300, 400], "forward": {"rev-vdW-DF2_zero_point_change_to_the_top_eV": -0.15, "rev-vdW-DF2_prefactor_over_the_top_at_300_°C_per_s": "6.9e+11", "log10_rate_constant_per_s": {"rev-vdW-DF2": [9.7, 10.1, 10.3], "r²SCAN+rVV10": [9.6, 10.0, 10.3], "optB88-vdW": [9.4, 9.8, 10.1], "RPBE": [8.4, 9.0, 9.4], "range": [1.3, 1.1, 0.9], "range_without_RPBE": [0.3, 0.3, 0.2]}}, "backward": {"rev-vdW-DF2_zero_point_change_to_the_top_eV": -0.08, "rev-vdW-DF2_prefactor_over_the_top_at_300_°C_per_s": "1.5e+13", "log10_rate_constant_per_s": {"rev-vdW-DF2": [1.9, 3.9, 5.3], "r²SCAN+rVV10": [0.1, 2.4, 4.1], "optB88-vdW": [1.6, 3.7, 5.2], "RPBE": [2.9, 4.7, 6.1], "range": [2.8, 2.3, 2.0], "range_without_RPBE": [1.8, 1.5, 1.2]}}, "from_the_gas": {"about": "Of an ideal gas that is trapped at every collision, and then either leaves or takes this step, on 15 sites a nm².", "collisions_per_site_and_s_at_10_Pa": [18000.0, 16000.0, 15000.0], "log10_chance_per_collision": {"rev-vdW-DF2": [-2.2, -2.1, -2.0], "r²SCAN+rVV10": [-1.1, -1.2, -1.3], "optB88-vdW": [-2.3, -2.2, -2.1], "RPBE": [-6.3, -5.5, -4.9], "range": [5.2, 4.3, 3.6], "range_without_RPBE": [1.2, 1.0, 0.8]}}}, "in_rev-vdW-DF2": {"apart": {"HF*": "no bond to the slab", "F*": "F to 3 Ru", "H*": "H to 3 Ru"}, "along_the_path": {"before": {"eV_against_the_top_on_the_structures_mesh": -0.36, "parting_F1–H2_Å": 0.95, "bonded": "no bond to the slab"}, "top": {"eV_against_the_top_on_the_structures_mesh": 0.0, "parting_F1–H2_Å": 1.29, "bonded": "F to 1 Ru"}, "after": {"eV_against_the_top_on_the_structures_mesh": -1.06, "parting_F1–H2_Å": 3.26, "bonded": "F to 3 Ru; H to 3 Ru"}}, "at_the_top": {"bonds_to_the_slab_Å": {"F1–Ru(s)": [2.16]}, "bader_charge_e": -0.44, "bader_charges_e": {"F1": -0.63, "H2": 0.19}, "work_function_eV": {"clean": 5.3, "with_it": 5.57}, "d_band_centre_of_the_bonded_atoms_when_clean_eV": -1.46, "largest_move_of_a_slab_atom_Å": 0.04, "wavenumbers_cm-1": "1083i 95 140 363 451 824", "structure_Å": "F1 0.00 0.00 2.09; H2 -0.92 0.53 1.35; Ru(s) 0.52 -0.30 0.01"}}, "notes": ["No barrier was sought between the gas and its adsorbed state."], "run_times": ["a search for a fragment's poses with the learned potential PET-MAD (66 atoms): 107 s on 16 vCPUs (AMD EPYC).", "a search for a step's saddles with the learned potential PET-MAD (66 atoms): 487 s on 16 vCPUs (AMD EPYC).", "rev-vdW-DF2 search for a saddle and its ends in our DFT code, with the learned potential PET-MAD choosing the steps (66 atoms): 442 s on 16 vCPUs (AMD EPYC).", "rev-vdW-DF2 relaxation of a slab in our DFT code (64 atoms): 29 s on 16 vCPUs (AMD EPYC).", "rev-vdW-DF2 single point on a slab in our DFT code, with a search for lower electronic states, 3 runs (64 to 66 atoms): 16 to 310 s each on 16 vCPUs (AMD EPYC).", "r²SCAN+rVV10 single point on a slab in our DFT code, with a search for lower electronic states, 2 runs (64 to 66 atoms): 130 to 146 s each on 16 vCPUs (AMD EPYC).", "optB88-vdW single point on a slab in our DFT code, with a search for lower electronic states, 2 runs (64 to 66 atoms): 32 to 52 s each on 16 vCPUs (AMD EPYC).", "RPBE single point on a slab in our DFT code, with a search for lower electronic states, 2 runs (64 to 66 atoms): 24 to 41 s each on 16 vCPUs (AMD EPYC).", "searches for saddles and their ends with a learned potential, and not DFT (66 atoms): 4 s on one shared H100.", "rev-vdW-DF2 force constants of an adsorbate by finite differences in our DFT code (66 atoms): 155 s on 16 vCPUs (AMD EPYC)."]}